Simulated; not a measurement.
{"formula": "CdCrO3", "space_group": "P-1", "property": "effective masses", "method": {"name": "r²SCAN+U without spin–orbit coupling or phonons, as the bare bands' conductivity masses, averaged over each edge's carriers at 300 K", "program": "The DFT code and BoltzTraP2 26.3.1"}, "notes": ["A carrier's mass is the harmonic mean over directions.", "The distance to the next band is the least at one k-point, among the states within 0.1 eV of the edge.", "A density-of-states mass is that of one band with both spins which would hold as many carriers.", "The moments are held in their order, which a real crystal may have lost at 300 K. Another order, even of nearly the same energy, can halve or double a heavy mass.", "These masses can depend strongly on the U, and with the same U two codes differed by a quarter in one of our tests. Real carriers in such a crystal may hop as small polarons, which are left out.", "Coordinates of k are in the reciprocal axes of the conventional cell.", "The remaining notes are on the crystal's structure and ground state.", "r²SCAN+U can choose the wrong magnetic order, or give one to a crystal that really has none.", "With a U, an order of the d orbitals can distort a crystal far more than it really does."], "caution": "Some of these results are doubtful; see the notes after them.", "structure": {"cell": {"a": 5.078, "b": 5.184, "c": 5.702, "alpha": 93.64, "beta": 113.55, "gamma": 119}, "sites": [["Cd", "2i", 0.2253, 0.3559, 0.0972], ["Cr", "2i", 0.1877, 0.8305, 0.5286], ["O", "2i", 0.0323, 0.9755, 0.7171], ["O", "2i", 0.2624, 0.5721, 0.7033], ["O", "2i", 0.329, 0.806, 0.2735]], "relaxed_in": "r²SCAN+U (U = 1 eV on Cr)", "starting_structure": "a calculated one from the Open Quantum Materials Database"}, "values": {"electron_mass_mₑ": 3.2, "electron_masses_by_direction_mₑ": {"at 7° from [1−1−1]": 2.0, "at 14° from [101]": 3.1, "at 20° from the normal to the ac plane": 10}, "electron_density_of_states_mass_mₑ": 3.9, "effective_density_of_conduction_states_at_300_K_per_cm3": 1.9e+20, "conduction_bottom_at": "near k = (−0.41, 0.18, 0.51)", "distance_to_the_next_conduction_band_of_its_spin_eV": 0.14, "distance_to_the_conduction_bottom_of_the_other_spin_eV": 1.55, "hole_mass_mₑ": 2.0, "hole_masses_by_direction_mₑ": {"at 17° from a": 1.1, "at 14° from b": 2.2, "at 8° from the normal to the ab plane": 6.5}, "hole_density_of_states_mass_mₑ": 1.5, "effective_density_of_valence_states_at_300_K_per_cm3": 4.7e+19, "valence_top_at": "zone-boundary point k = (0.5, −0.5, 0)", "distance_to_the_next_valence_band_of_its_spin_eV": 0.46, "distance_to_the_valence_top_of_the_other_spin_eV": 1.31}, "ground_state": {"method": "r²SCAN+U", "program": "dft", "energy_above_hull_meV_per_atom": 64, "magnetic_order": "ferromagnetic"}, "notes_on_the_results": {"notes": ["The gap of these bands, 0.42 eV, is well under HSE06's, 1.96, but HSE06 can overstate the gaps of such compounds, so either may be the nearer.", "The real crystal may be a metal, without these band edges.", "The remaining notes are on the crystal's structure and ground state.", "The crystal's relaxation began in space group R-3 with 10 atoms in the primitive cell, and didn't keep that symmetry.", "In our tests on oxides of tetravalent or pentavalent Cr, so narrow a gap in r²SCAN with a U was typically a quarter of HSE06's. So it may be several times too narrow, though the only one that we could set against measurement was too wide."], "on_the_method": {"known_error": "We have no test on magnets or on bands as narrow as its electrons', whose masses depend strongly on the functional and the U, and whose real carriers often hop as small polarons."}}, "run_times": {"this_property": ["r²SCAN+U single point with band energies, 6 runs (10 atoms, 392 k-points, spin-polarised): from 17 s (bands at 1 k-point) to 74 s (bands at 226 k-points) on 16 vCPUs (Intel Xeon), summing to 3.6 min.", "BoltzTraP2, band interpolation and Boltzmann transport (10 atoms, 4 bands, 738 irreducible k-points): 14 s on 4 vCPUs (AMD EPYC).", "Together these used 59 vCPU-minutes."]}}